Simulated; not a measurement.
{"formula": "Tl(BF4)F", "space_group": "P-1", "property": "refractive index and optical absorption", "method": {"name": "r²SCAN by independent particles, moved to HSE06's gap, without excitons, local fields, phonons or spin–orbit coupling", "program": "dft", "known_error": "In our tests on 54 crystals with direct gaps over 1.2 eV, it missed the refractive index measured below the gap by 3% on average, while Abbe numbers were about a quarter too high, and absorption near the edge was often only half the measured."}, "notes": ["Local fields, which are strong in a molecule or a molecular ion, would lower the index most along its bonds, and can halve the birefringence. If p, d or f levels of Tl form a band edge, spin–orbit coupling mixes them, which can brighten a weak or forbidden transition, though not one that parity forbids, and can shrink the spread between polarisations.", "The onsets rest on HSE06's gap, which is too narrow in such halides, and leave out excitons, which lower a real edge and so take back part of that error. In our tests on five, that gap lay from 1.5 eV under the measured edge of absorption to 0.3 above it.", "Coordinates of k are in the reciprocal axes of the conventional cell.", "The remaining notes are on the crystal's structure and ground state.", "The gap of a halide in r²SCAN is typically 25 to 35% too narrow, by our tests."], "values": {"refractive_index_at_long_wavelengths": 1.52, "electronic_permittivity": 2.31, "refractive_index_at_589_nm": 1.54, "refractive_index_at_589_nm_by_polarisation": {"at 30° from b": 1.49, "at 4° from a": 1.52, "at 59° from c": 1.61}, "birefringence_at_long_wavelengths": 0.098, "birefringence_at_589_nm": 0.114, "abbe_number": 32, "onset_of_direct_absorption_at_1_per_μm_eV": 4.09, "onset_above_band_gap_eV": 0.08, "onset_of_direct_absorption_at_10_per_μm_eV": 4.4, "direct_absorption_at_589_nm_per_μm": 0, "efficiency_of_an_ideal_solar_cell_0.5_μm_thick_by_direct_absorption_percent": 0.0}, "structure": {"cell": {"a": 4.94, "b": 6.942, "c": 7.329, "alpha": 60.1, "beta": 81.6, "gamma": 83.99}, "sites": [["Tl", "1a", 0, 0, 0], ["Tl", "1h", 0.5, 0.5, 0.5], ["B", "2i", 0.0565, 0.3274, 0.3004], ["F", "2i", 0.142, 0.5321, 0.1409], ["F", "2i", 0.2362, 0.6745, 0.6719], ["F", "2i", 0.1317, 0.3022, 0.4964], ["F", "2i", 0.1631, 0.1542, 0.2724], ["F", "2i", 0.5105, 0.2234, 0.7778]], "relaxed_in": "r²SCAN", "starting_structure": "a calculated one from the Alexandria database"}, "ground_state": {"method": "r²SCAN", "program": "dft", "energy_above_hull_meV_per_atom": 24, "magnetic_order": "none"}, "notes_on_the_results": {"notes": ["Every transition is moved up by 0.83 eV, which makes the least direct gap 4.09 eV, as in HSE06. The band gap in HSE06 is 4.01 eV, and without phonons nothing is absorbed between the two.", "The transition across r²SCAN's least direct gap, at the zone-boundary point k = (0.5, 0.5, 0.5), is weak: its Kane energy 2|p|²/m is 0.46 eV, as a mean over polarisations. No transition at that point up to 3.0 eV higher has a mean Kane energy of 1 eV.", "Some polarisation reaches 1 per μm at 4.09 eV, and at 4.51 eV all of them do, a spread of 0.42 eV. The first polarisation lies at 5° from a and the last at 28° from b, 86° apart.", "Up to 11 eV, the mean ε₂, smoothed by 0.1 eV, has peaks of 1.2 at 4.5 eV, 0.65 at 6.4 eV, 2.8 at 8.6 eV and 1.4 at 9.9 eV."]}, "run_times": {"this_property": ["HSE06 single point with band energies (14 atoms, 36 k-points, bands at 7 k-points): 26 s on 16 vCPUs (Intel Xeon).", "r²SCAN single point with independent-particle optics (14 atoms, 80 k-points, 40-point k-mesh for the optics, 97 bands, k·p interpolation between the k-points): 60 s on 4 vCPUs (Intel Xeon).", "r²SCAN single point with independent-particle optics (14 atoms, 80 k-points, 1 k-point for the optics, 24 empty bands): 33 s on 4 vCPUs (Intel Xeon).", "Together these used 13 vCPU-minutes."]}}